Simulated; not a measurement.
{"formula": "La2NiRh4Ge3", "space_group": "P-4m2", "property": "orbital make-up of the electronic states", "method": {"name": "r²SCAN, with Löwdin's projections of the states", "program": "our DFT code", "known_error": "In our tests on 61 crystals, our DFT code and VASP agreed within 0.05 eV on a centre and 1 point on a share nine times in ten, but another choice of orbitals often changes a share by 10 to 60% of itself, and typically moves a centre by 0.1 eV, or by 0.3 for an early metal's d and 0.7 for a metal's p."}, "notes": ["Our DFT code projects the states on free atoms' orbitals, made orthogonal by Löwdin's method, and our own script averages over energy, so counts and shares are approximate.", "A shell's centre is the mean energy of the middle 80% of its filled states, over all its element's atoms, and its marks are the means around their 10% and 90% points. Its count includes its share of the bonds, so a formally empty shell has one too.", "Energies are from the Fermi level, and states are counted down to −12 eV, or −17 for La 5d, Ge 4s and Ge 4p. A shell may have gaps between its marks, so its centre is a mean and needn't be a level. Weight in a distant band can pull a mark far out, and the centre too.", "Densities of states are of both spins, and are converged to about 5%, except beside narrow peaks and in dips. Those at the Fermi level are averaged over about 0.1 eV, so beside a steep edge they take in its tail.", "The rest of the states lies in shells that aren't named, such as most elements' outer s, or in no orbital, as between the atoms. Most metals' empty p shells aren't projected on, so their neighbours' counts and shares take in part of that weight.", "The d shell of La is wide enough to take in part of the neighbours' states, so its weight in the filled states and at the Fermi level can be too high.", "The f shell of La is empty in the free atom, so its count is mixed in from other states, and its weight in the filled states and at the Fermi level depends much on the projection.", "The remaining notes are on the crystal's structure and ground state.", "r²SCAN can give a metal moments that are too large, or that the real one lacks, and can choose the wrong order."], "caution": "The crystal's structure or ground state is in some doubt; see the notes after the results.", "structure": {"cell": {"a": 4.22, "c": 10.211}, "sites": [["La", "2g", 0, 0.5, 0.2419], ["Ni", "1a", 0, 0, 0], ["Rh", "1c", 0.5, 0.5, 0.5], ["Rh", "1d", 0, 0, 0.5], ["Rh", "2g", 0, 0.5, 0.8714], ["Ge", "1b", 0.5, 0.5, 0], ["Ge", "2g", 0, 0.5, 0.6276]], "relaxed_in": "r²SCAN", "starting_structure": "a calculated one from the Alexandria database"}, "values": {"filled_shells": {"La 5d": {"electrons_per_atom": 2.1, "centre_eV": -2.72, "lower_mark_eV": -7.3, "upper_mark_eV": -0.4}, "La 4f": {"electrons_per_atom": 0.2, "centre_eV": -1.99, "lower_mark_eV": -4.7, "upper_mark_eV": -0.3}, "Ni 3d": {"electrons_per_atom": 8.8, "centre_eV": -1.73, "lower_mark_eV": -3.3, "upper_mark_eV": -0.5}, "Rh 4d": {"electrons_per_atom": 8.4, "centre_eV": -2.8, "lower_mark_eV": -4.5, "upper_mark_eV": -1.2}, "Ge 4s": {"electrons_per_atom": 1.4, "centre_eV": -9.27, "lower_mark_eV": -9.9, "upper_mark_eV": -5.0}, "Ge 4p": {"electrons_per_atom": 2.8, "centre_eV": -3.53, "lower_mark_eV": -5.2, "upper_mark_eV": -0.8}}, "states_at_the_fermi_level_per_eV_per_atom": 0.56, "mean_states_per_eV_per_atom_in_ranges_from_the_fermi_level": {"−1.5 to 0 eV": 0.87, "−0.3 to 0 eV": 0.56, "0 to 0.3 eV": 0.66, "0 to 1.5 eV": 0.61}, "shares_at_the_fermi_level_percent": {"Rh 4d": 31, "Ni 3d": 21, "La 5d": 18, "Ge 4p": 18, "La 4f": 3, "Ge 4s": 2, "the rest": 7}, "states_at_the_fermi_level_per_eV_per_atom_of_its_element": {"La 5d": 0.51, "La 4f": 0.072, "Ni 3d": 1.18, "Rh 4d": 0.44, "Ge 4s": 0.038, "Ge 4p": 0.34}}, "ground_state": {"method": "r²SCAN", "program": "our DFT code", "energy_above_hull_meV_per_atom": 38, "magnetic_order": "antiferromagnetic", "kind_of_order_is_decided_in_this_method": false}, "notes_on_the_results": {"notes": ["Within 1.5 eV of the Fermi level the density of states, per eV and atom and averaged over about 0.1 eV, is highest (1.12) at −0.65 eV. Within 1.5 eV of the Fermi level it is lowest (0.42) at the upper end of that range.", "The remaining notes are on the crystal's structure and ground state.", "The magnetic order is undecided, since the lowest states are too close to rank with confidence."]}, "run_times": {"this_property": ["Our DFT code, r²SCAN single point with density of states (20 atoms, 243 k-points, 1,024-point k-mesh for the density of states, spin-polarised): 2.8 min on 16 vCPUs (AMD EPYC)."]}}